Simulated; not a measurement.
{"formula": "FeCoP", "space_group": "Pnma", "property": "plasma frequency and Fermi velocity", "method": {"name": "r²SCAN", "program": "The DFT code and BoltzTraP2 26.3.1", "known_error": "In our tests on 28 metals, its plasma frequencies missed the measured ones by 13% in the median and were mostly too high, most of all in the magnets Fe and FeSn, at 1.7 and 2.6 times the measured."}, "notes": ["BoltzTraP2 interpolated the bands from 270 irreducible k-points. The sums over the Fermi surface are at 300 K, without spin–orbit coupling. The plasma frequency is Drude's, unscreened. All electrons are taken to have one mean free path λ, which isn't calculated. Correlations that make electrons heavier are left out.", "These are the figures of the magnetic order that is given, and can change much with that order.", "The remaining notes are on the crystal's structure and ground state.", "r²SCAN can give a metal moments that are too large, or that the real one lacks, and can choose the wrong order."], "values": {"plasma_frequency_eV": 2.27, "rms_fermi_velocity_1e5_m_per_s": 2.94, "resistivity_times_mean_free_path_1e-16_ohm_m2": 33.0, "lowest_plasma_frequency_eV": 2.17, "highest_plasma_frequency_eV": 2.33, "resistivity_times_mean_free_path_along_best_axis_1e-16_ohm_m2": 25.1, "resistivity_times_mean_free_path_along_worst_axis_1e-16_ohm_m2": 47.1, "spin_polarisation_of_current_percent": 50}, "structure": {"cell": {"a": 5.761, "b": 3.473, "c": 6.454}, "sites": [["Fe", "4c", 0.035, 0.25, 0.1608], ["Co", "4c", 0.1389, 0.25, 0.5655], ["P", "4c", 0.2613, 0.25, 0.8775]], "relaxed_in": "r²SCAN", "starting_structure": "a calculated one from the Materials Project"}, "ground_state": {"method": "r²SCAN", "program": "dft", "energy_above_hull_meV_per_atom": 0, "magnetic_order": "ferromagnetic"}, "notes_on_the_results": {"notes": ["The plasma frequency is 2.33 eV along b, 2.31 along a and 2.17 along c, with a root mean square of 2.27.", "The resistivity times λ is 25.1 × 10⁻¹⁶ Ω m² along b, 33.5 along a and 47.1 along c, with a harmonic mean of 33.0.", "The mean plasma frequency is 1.97 eV for the majority spin and 1.13 eV for the minority spin, which add in squares. In these sums the two spins have 0.07 and 0.17 states per eV and atom, with root-mean-square velocities of 4.71 and 1.74 × 10⁵ m/s. With one relaxation time, the current's spin polarisation is 50%, in favour of the majority spin."]}, "run_times": {"this_property": ["r²SCAN single point with band energies, 3 runs (12 atoms, 720 k-points, spin-polarised): from 21 s (bands at 112 k-points) to 33 s (bands at 320 k-points) on 16 vCPUs (AMD EPYC), summing to 77 s.", "BoltzTraP2, band interpolation and Boltzmann transport, 2 runs (12 atoms, 13 bands): 7 s (112 irreducible k-points) and 7 s (270 irreducible k-points) on 4 vCPUs (AMD EPYC).", "Together these used 21 vCPU-minutes."]}}